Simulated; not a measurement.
{"formula": "GeSi3", "space_group": "P-4m2", "property": "a dopant's or impurity's charge states, levels and formation energy", "of": {"defect": "La on Ge's site"}, "series": ["Guests on Ge's site in GeSi3 (P-4m2)", "La on Ge's site in different crystals"], "results": {"r²SCAN": {"method": {"name": "r²SCAN supercell at one k-point, searched from several starting structures in PBEsol, corrected for its size, and set against HSE06's band edges, with the energies of the states that are stable or nearly so from a larger supercell of 96 atoms at four k-points", "program": "VASP 6.6.1 for the supercells and the alignment of the band edges, and our DFT code for the host's permittivities, gap in HSE06 and competing phases, with our own scripts for the search, the relaxations and the size correction", "known_error": "As it's run here, 23 levels of single acceptors were 0.20 eV from measured ones on average, or 48% of their mean depth, and mostly too deep. It gave no value for 1 more, which may be the harder ones. For impurities of all sorts it missed our pass mark in Ge, since it lacked over a fifth of the levels and it often mistook the change from one guest to another: 29 levels were 24% of the gap off on average, and mostly too high. The tests of the method as it's run here weren't blind: the calculation, and our rules for which values count, were refined after results on those cases had been seen, though nothing was fitted to them. With earlier builds and no larger supercell, a blind test missed our pass mark on 15 acceptors, whose depths were 0.20 eV from measured ones on average (75% of the mean depth), and mostly too large. Formation energies were checked only for 8 interstitial 3d metals in Si, and were 0.43 eV (16%) from measured ones on average, and mostly too low.", "formation_energies": "They are VASP's, all shifted by under 0.01 eV, which is our DFT code's difference from it on single points at a charge of +1, each with its own elements. That is because VASP's PAW files here are lighter."}, "values": {"host_band_gap_in_HSE06_eV": 0.92, "stable_charges": [1, 0, -1], "transition_levels": [{"charges": "+1/0", "above_valence_band_eV": 0.48, "below_conduction_band_eV": 0.44}, {"charges": "0/-1", "above_valence_band_eV": 0.49, "below_conduction_band_eV": 0.44}], "formation_energy_with_fermi_level_at_valence_band_top_eV": {"+1": 4.23, "0": 4.71, "-1": 5.2}, "formation_energy_with_fermi_level_in_mid_gap_eV": 4.69, "growth_for_these_energies": {"favours_the_defect": "most", "chemical_potentials_from_elements_at_0_K_eV": {"La": -2.26, "Ge": 0.0}, "in_equilibrium_with": ["the phases into which the crystal would decompose, in its place", "elemental Ge", "solid La₆Ge₁₁ from the Materials Project"]}, "unpaired_electrons": {"+1": 0, "0": 1, "-1": 0}}, "bader_charges": {"method": "Bader's partition of r²SCAN's density in our DFT code, on VASP's structures and spins, in units of e. They are usually much smaller than formal charges.", "doubt": "For this defect, or for many in silicon, our DFT code warned of the partition, or left some electrons in basins without a nucleus. So all these charges may be far off.", "by_the_cell's_charge": {"+1": {"guest": 1.46, "atom_that_it_replaces": -0.37, "nearest_neighbours": [{"element": "Ge", "count": 2, "mean_charge": -0.49, "in_the_perfect_crystal": -0.37}, {"element": "Si", "count": 6, "mean_charge": -0.19, "in_the_perfect_crystal": 0.12}]}, "0": {"guest": 1.48, "atom_that_it_replaces": -0.37, "nearest_neighbours": [{"element": "Si", "count": 8, "mean_charge": -0.15, "in_the_perfect_crystal": 0.1}]}, "−1": {"guest": 1.45, "atom_that_it_replaces": -0.37, "nearest_neighbours": [{"element": "Ge", "count": 1, "mean_charge": -0.59, "in_the_perfect_crystal": -0.37}, {"element": "Si", "count": 5, "mean_charge": -0.15, "in_the_perfect_crystal": 0.14}]}}}, "second_code": {"method": "Our DFT code repeated the stable states in r²SCAN as single points on VASP's structures and spins, with its own PAW files and its own energies of the elements. It then searched each for a lower electronic state, with the spin free and the atoms held. The structures, the band edges, any change in a larger supercell and any hydrogen-like estimate are taken from the first calculation, so those aren't checked.", "levels_above_valence_band": {"(+1/0)": {"VASP_eV": 0.48, "dft_eV": 0.48, "difference_as_percent_of_the_gap": -0.3}, "(0/−1)": {"VASP_eV": 0.49, "dft_eV": 0.49, "difference_as_percent_of_the_gap": 0.6}}, "formation_energy_from_the_elements_in_mid_gap": {"VASP_eV": 2.43, "dft_eV": 2.43, "difference_as_percent": 0.0}, "search_by_charge": {"+1": "It found no state more than 0.05 eV lower.", "0": "It found no state more than 0.05 eV lower.", "−1": "It found no state more than 0.05 eV lower."}}, "g0w0": {"method": "Our DFT code ran G₀W₀ from r²SCAN, without spin–orbit coupling, on the host's own cell, with a k-mesh of 4×4×3, and on the defect's closed shells, with the supercell's 48 sites and one k-point. A closed shell's quasiparticle gives the level with the atoms held, and our own code corrects that for the cell's size, taking its charge as a point. VASP's energy of the relaxation that follows is added where an electron leaves, and subtracted where one arrives. A level that takes several electrons at once is the mean of its steps. These levels weren't converged in the cell's size or checked against measurements, and a d or f level can depend strongly on the functional from which G₀W₀ starts.", "host's_gap_eV": 1.05, "levels": {"(+1/0)": {"r²SCAN's_level_as_percent_of_HSE06's_gap": 52, "G₀W₀'s_level_above_its_valence_band_eV": 0.52, "as_percent_of_its_gap": 49, "steps": [{"from_charge": 1, "to_charge": 0, "G₀W₀'s_level_with_the_atoms_held_eV": 0.58, "r²SCAN's_relaxation_energy_eV": 0.17, "doubt": "Relaxed from its copy nearest the initial structure, the final state lies 0.28 eV higher in this supercell, so the relaxation energy is unsure by at least that difference.", "change_in_a_larger_supercell_eV": 0.1}]}, "(0/−1)": {"r²SCAN's_level_as_percent_of_HSE06's_gap": 53, "G₀W₀'s_level_above_its_valence_band_eV": 0.54, "as_percent_of_its_gap": 51, "steps": [{"from_charge": -1, "to_charge": 0, "G₀W₀'s_level_with_the_atoms_held_eV": 0.47, "r²SCAN's_relaxation_energy_eV": 0.2, "change_in_a_larger_supercell_eV": -0.13}]}}}}, "HSE06": {"method": {"name": "HSE06 supercell at one k-point, with the atoms relaxed from where r²SCAN left them after a search in PBEsol, and corrected for its size, with r²SCAN's changes of energy in a larger supercell of 96 atoms at four k-points", "program": "Our DFT code, after the semilocal runs in VASP 6.6.1, with our own scripts for the search, the relaxations and the size correction", "known_error": "As it's run here, 22 levels of single acceptors were 0.12 eV from measured ones on average, or 29% of their mean depth. It gave no value for 2 more, which may be the harder ones. For impurities of all sorts it missed our pass mark in Ge, since it lacked over a fifth of the levels and it often mistook the change from one guest to another: 30 levels were 24% of the gap off on average, and mostly too high. The tests of the method as it's run here weren't blind: the calculation, and our rules for which values count, were refined after results on those cases had been seen, though nothing was fitted to them."}, "values": {"host_band_gap_eV": 0.91, "stable_charges": [1, -1], "further_charges_may_be_stable": true, "transition_levels": [{"charges": "+1/-1", "above_valence_band_eV": 0.43, "below_conduction_band_eV": 0.49}]}}, "DD-RSH-CAM": {"method": {"name": "DD-RSH-CAM supercell at one k-point, with the atoms relaxed from where r²SCAN left them after a search in PBEsol, and corrected for its size, with r²SCAN's changes of energy in a larger supercell of 96 atoms at four k-points", "program": "Our DFT code, after the semilocal runs in VASP 6.6.1, with our own scripts for the search, the relaxations and the size correction", "known_error": "As it's run here, 20 levels of single acceptors were 0.53 eV from measured ones on average, or 122% of their mean depth, and mostly too deep. We count that as a miss. It gave no value for 4 more, which may be the harder ones. For impurities of all sorts it missed our pass mark in Ge, since it lacked over a fifth of the levels and it often mistook the change from one guest to another: 30 levels were 23% of the gap off on average, and mostly too high. The tests of the method as it's run here weren't blind: the calculation, and our rules for which values count, were refined after results on those cases had been seen, though nothing was fitted to them."}, "values": {"host_band_gap_eV": 0.86, "stable_charges": [1, 0, -1], "transition_levels": [{"charges": "+1/0", "above_valence_band_eV": 0.4, "below_conduction_band_eV": 0.47}, {"charges": "0/-1", "above_valence_band_eV": 0.42, "below_conduction_band_eV": 0.44}]}}}, "formation_energy_from_the_elements_in_mid_gap": {"about": "The guest comes from its element at 0 K, and any atom that it replaces returns to its own, so no compound limits their chemical potentials. The Fermi level is in the middle of HSE06's gap, and each method has its own lowest charge there. The elements have r²SCAN's structures and magnetic orders in each method, but for weak moments and moves worth under 0.05 eV, and any change that r²SCAN found in a larger supercell is added in each. Unless it's noted otherwise, the r²SCAN and rev-vdW-DF2 values are VASP's, shifted by our DFT code's difference from it on single points in r²SCAN. The HSE06 value comes from the same code and supercells as its levels, with no dispersion forces. The rev-vdW-DF2 value comes from single points in VASP on r²SCAN's structures and spins, at each charge within 0.5 eV of the lowest in r²SCAN. HSE06's and rev-vdW-DF2's formation energies haven't been checked against measurements. The charge in mid-gap is +1 in r²SCAN, −1 in HSE06, −1 in rev-vdW-DF2. HSE06's value rests on elemental La, and a hybrid is poorly suited to a metal with partly filled d bands.", "r²SCAN": {"program": "VASP, shifted towards our DFT code", "charge": 1, "energy_eV": 2.43}, "HSE06": {"program": "our DFT code", "charge": -1, "energy_eV": 2.49, "by_charge_with_fermi_level_at_valence_band_top_eV": {"+1": 2.1, "−1": 2.95}}, "rev-vdW-DF2": {"program": "VASP, shifted towards our DFT code", "charge": -1, "energy_eV": 2.23}, "agreement": {"on_the_sign": "they agree", "spread_eV": 0.26, "spread_as_percent_of_the_mean_size": 11}}, "explaining_quantities": {"about": "These are for the first supercell, and the charges that came out stable, except those whose energy is only an estimate. Each functional relaxes from the last one's structure, and stops once it's predicted to gain under 8 meV more (16 in r²SCAN, after its first step), so distances may be a few hundredths of an Å off its own minimum, or still the last one's. One k-point can split bonds that should be equal, by as much as 6% for a soft centre in a narrow gap, and so a splitting of that size doesn't show a real distortion. A guest's move off its site may be false too. Orbitals are Kohn–Sham ones at the supercell's one k-point, which misses the band edges, and count from that functional's own valence-band top with no correction for the cell's charge, so they aren't transition levels. The nearest atoms needn't all be bonded.", "host_band_edges_on_r²SCAN's_structure_with_the_mean_potentials_aligned": {"r²SCAN": {"valence_band_top_eV": 0.0, "conduction_band_bottom_eV": 0.57}, "HSE06": {"valence_band_top_eV": -0.23, "conduction_band_bottom_eV": 0.69}}, "host_static_permittivity_in_r²SCAN_principal_values": [12.4, 12.4, 12.4], "r²SCAN": {"moments_and_shares": "within VASP's atomic spheres", "nearest_atoms_of_the_replaced_atom_Å": {"Si": [2.39, 2.39, 2.4, 2.4]}, "by_charge": {"+1": {"nearest_atoms_Å": {"Si": [2.85, 2.87, 2.98, 2.99, 3.34, 3.37], "Ge": [3.31, 3.33]}, "guest_off_its_site_Å": 1.04, "largest_move_of_a_host_atom_Å": 0.95, "the_cell's_moment_μB": 0, "highest_filled_orbital": {"eV": -0.2, "percent_on_the_guest": 11}, "lowest_empty_orbital": {"eV": 0.46, "percent_on_the_guest": 12}}, "0": {"nearest_atoms_Å": {"Si": [2.93, 2.94, 2.97, 3.04, 3.31, 3.32, 3.42, 3.45, 3.61]}, "guest_off_its_site_Å": 0.99, "largest_move_of_a_host_atom_Å": 1.01, "the_cell's_moment_μB": 1, "moment_on_the_guest_μB": 0.04, "highest_filled_orbital": {"eV": 0.16, "percent_on_the_guest": 11}, "lowest_empty_orbital": {"eV": 0.54}}, "-1": {"nearest_atoms_Å": {"Si": [2.84, 2.84, 3.0, 3.05, 3.06, 3.48], "Ge": [3.32, 3.5]}, "guest_off_its_site_Å": 1.03, "largest_move_of_a_host_atom_Å": 1.47, "the_cell's_moment_μB": 0, "highest_filled_orbital": {"eV": 0.08, "percent_on_the_guest": 13}, "lowest_empty_orbital": {"eV": 1.06, "percent_on_the_guest": 24}}}}, "HSE06": {"moments_and_shares": "Hirshfeld's and Voronoi's, in our DFT code", "nearest_atoms_of_the_replaced_atom_Å": {"Si": [2.39, 2.39, 2.4, 2.4]}, "by_charge": {"+1": {"nearest_atoms_Å": {"Si": [2.85, 2.87, 3.0, 3.01, 3.34, 3.34], "Ge": [3.29, 3.32]}, "guest_off_its_site_Å": 1.07, "largest_move_of_a_host_atom_Å": 0.94, "the_cell's_moment_μB": 0, "highest_filled_orbital": {"eV": -0.19, "percent_on_the_guest": 8}, "lowest_empty_orbital": {"eV": 0.8, "percent_on_the_guest": 5}}, "-1": {"nearest_atoms_Å": {"Si": [2.82, 2.86, 2.98, 3.04, 3.05, 3.47], "Ge": [3.33, 3.47]}, "guest_off_its_site_Å": 1.05, "largest_move_of_a_host_atom_Å": 1.45, "the_cell's_moment_μB": 0, "highest_filled_orbital": {"eV": 0.12, "percent_on_the_guest": 7}, "lowest_empty_orbital": {"eV": 1.43, "percent_on_the_guest": 12}}}}, "DD-RSH-CAM": {"moments_and_shares": "Hirshfeld's and Voronoi's, in our DFT code", "nearest_atoms_of_the_replaced_atom_Å": {"Si": [2.39, 2.39, 2.4, 2.4]}, "by_charge": {"+1": {"nearest_atoms_Å": {"Si": [2.85, 2.87, 3.0, 3.01, 3.33, 3.33], "Ge": [3.28, 3.31]}, "guest_off_its_site_Å": 1.09, "largest_move_of_a_host_atom_Å": 0.95, "the_cell's_moment_μB": 0, "highest_filled_orbital": {"eV": -0.2, "percent_on_the_guest": 7}, "lowest_empty_orbital": {"eV": 0.82, "percent_on_the_guest": 4}}, "0": {"nearest_atoms_Å": {"Si": [2.95, 2.95, 2.96, 3.02, 3.29, 3.3, 3.4, 3.44, 3.57]}, "guest_off_its_site_Å": 1.02, "largest_move_of_a_host_atom_Å": 1.03, "the_cell's_moment_μB": 1, "moment_on_the_guest_μB": 0.06, "highest_filled_orbital": {"eV": 0.19, "percent_on_the_guest": 6}, "lowest_empty_orbital": {"eV": 0.81, "percent_on_the_guest": 7}}, "-1": {"nearest_atoms_Å": {"Si": [2.82, 2.85, 2.98, 3.03, 3.05, 3.47], "Ge": [3.32, 3.45]}, "guest_off_its_site_Å": 1.07, "largest_move_of_a_host_atom_Å": 1.46, "the_cell's_moment_μB": 0, "highest_filled_orbital": {"eV": 0.09, "percent_on_the_guest": 8}, "lowest_empty_orbital": {"eV": 1.36, "percent_on_the_guest": 12}}}}}, "structure": {"host": {"relaxed_in": "r²SCAN", "relaxed_by": "our DFT code", "cell": {"a": 3.886, "c": 5.493}, "sites": [["Ge", "1a", 0, 0, 0], ["Si", "1c", 0.5, 0.5, 0.5], ["Si", "2g", 0, 0.5, 0.2549]], "starting_structure": "an ordered model of a disordered alloy, made by putting other elements into a structure from the Materials Project or the Crystallography Open Database and relaxing it with the learned potential PET-OMat"}, "defect_in_r²SCAN": {"supercell_vectors_Å": [[-3.886, -7.771, -5.493], [3.886, -7.771, 5.493], [-7.771, 3.886, 5.493]], "the_16_nearest_atoms_from_the_guest_by_charge_Å": {"+1": [["Si", -0.83, -1.87, 2.0], ["Si", 1.92, 0.81, -1.97], ["Si", -2.56, 0.71, -1.34], ["Si", -0.73, 2.54, 1.41], ["Ge", 3.22, 0.76, 0.06], ["Ge", -0.77, -3.24, 0.04], ["Si", 1.24, -1.27, -2.83], ["Si", 1.25, -1.23, 2.88], ["Si", 1.2, -3.14, -1.36], ["Si", 3.12, -1.23, 1.42], ["Si", -2.72, -1.19, -2.7], ["Si", 1.17, 2.71, 2.79], ["Si", 1.16, 2.82, -2.79], ["Si", -2.84, -1.22, 2.88], ["Si", -0.79, -1.23, -4.06], ["Si", 1.21, 0.77, 4.12]], "0": [["Si", -0.1, -2.77, 0.98], ["Si", -0.11, 2.77, 0.98], ["Si", 1.72, 0.0, -2.41], ["Si", -1.93, -0.02, -2.34], ["Si", 1.92, -1.97, 1.85], ["Si", 1.92, 2.0, 1.84], ["Si", -2.15, 1.95, 1.81], ["Si", -2.15, -1.99, 1.82], ["Si", 1.83, 0.01, 3.11], ["Si", -2.05, -0.02, 3.12], ["Ge", 3.7, 0.01, -1.02], ["Ge", -0.1, -3.87, -1.08], ["Ge", -0.12, 3.87, -1.09], ["Ge", -3.96, -0.01, -1.07], ["Si", 3.77, 1.95, 0.38], ["Si", 3.78, -1.93, 0.38]], "-1": [["Si", -1.46, -0.7, -2.33], ["Si", 0.56, -2.69, 0.74], ["Si", 0.49, 2.51, 1.58], ["Si", 2.23, -0.61, -1.99], ["Si", -1.56, 1.41, 2.22], ["Ge", 0.47, 3.2, -0.76], ["Si", 2.45, 1.29, 2.12], ["Ge", -3.36, -0.64, -0.74], ["Si", -1.42, -2.6, 2.07], ["Si", -3.43, 1.32, 0.73], ["Si", -1.46, -0.64, 3.41], ["Si", -1.53, 1.28, -3.52], ["Si", -1.5, 3.15, -2.08], ["Si", 2.43, -2.67, 2.13], ["Si", 2.41, -0.68, 3.4], ["Si", -3.38, -2.55, 0.73]]}}}, "notes": {"on all the methods": ["Charges from +3 to −1 were calculated, in a supercell of 48 atoms whose images lie 10.3 Å apart. There, at one mean-value k-point, away from Γ, VASP relaxed 77 defect structures with PBEsol, and then, with r²SCAN, the best at each charge that the defect held. A relaxation stops, often at its first step in the second functional, once it is predicted to gain under 4 meV more in the first or 8 meV in the second (16 after its first step), and that gain is counted. One that runs out of steps may have up to 50 meV left. The size correction (after Kumagai and Oba) uses a static permittivity of 12.4. Of the structures in PBEsol, 48 began from random distortions, at charges of +2, +1, 0 and −1, and one of these came to no usable end. Where PBEsol left other forms near the best there, the lowest few were relaxed in r²SCAN too. Last, two in PBEsol began from the best structure of a nearby charge. That stage, with its finds carried to nearby charges, lowered the first supercell's own state by 0.12 eV at −1. Since the first supercell's size can decide between close structures, eight more of them, at charges of +1, 0 and −1, were relaxed in r²SCAN in a larger one too. So were three that came of relaxing a winner's structure at a nearby charge in the first supercell, at charges of +2, 0 and −1. For the charge +1 such a structure lies 0.28 eV (30% of HSE06's gap) below the earlier choice there, and 0.05 eV above it in the first supercell. It takes that one's place in both cells. A structure that was replaced didn't go on to the hybrids, in which it could be the lower. Its best at +3 was so far from stable in PBEsol that it was taken no further.", "Only the nearest neighbours are listed, so longer bonds may be left out.", "Every value leaves out spin–orbit coupling, which in r²SCAN narrows the host's gap by 0.04 eV (7%).", "The host was relaxed with its symmetry kept. On a coarser k-mesh that both codes took, VASP's gap with the supercell's PAW files differs from our DFT code's in HSE06 by +0.010 eV (+1.1%), and in DD-RSH-CAM by +0.031 eV (+3.5%).", "DD-RSH-CAM's share of exact exchange comes from the electronic permittivity in r²SCAN, and wasn't made self-consistent. Fitted to the screening in the random-phase approximation on r²SCAN's bands, its inverse range is 1.23 Å⁻¹.", "The search can still miss a lower structure. In 91 settled defects of a random sample, twelve further random starting structures at each charge that they held lowered the least energy at some Fermi level by over 0.1 eV in 11, in r²SCAN's first supercell. The median of those falls was 0.4 eV (17% of the gap), and the largest 1.9 eV. Counting unstable charges too, 27 of 424 states fell by over 0.1 eV. This record's values include no such further random structures.", "At a charge of −1, the stage with random starts replaced the search's earlier state, for a gain of under 0.5 eV. That earlier state may not have gone on to any larger supercell or hybrid, where it could be the lower. ", "To scale any error here, 0.1 eV is 11% of this crystal's gap in HSE06. The tests and other runs of ours that the methods' notes cite mostly used earlier builds of the programs."], "on r²SCAN": ["Aligned by the mean electrostatic potential, HSE06's valence-band top lies 0.23 eV below r²SCAN's, and its conduction-band bottom 0.12 eV above r²SCAN's, whose gap is 0.57 eV with the supercell's settings. Unless it is said below, a deep level stays put while those edges move, so its depth changes by that edge's shift.", "With r²SCAN, VASP also relaxed the states that are stable or nearly so in a larger supercell, of 96 atoms whose images lie 13.5 Å apart, and corrected them likewise. That changed their energies by +0.54 eV at +2, +0.26 eV at +1, +0.37 eV at 0 and +0.23 eV at −1. In that cell they and the perfect crystal were last relaxed with four k-points in place of one, which by itself changed their energies by up to 0.24 eV, except that a state with a trapped or a widely spread carrier kept one, and takes that change from a state without it. The results include those changes, while the structures and the relaxation that follows a capture are the first cell's. Any other charge takes the change of the nearest one that was repeated, or of that one's earlier structure where the larger cell chose another. Counting from the valence-band top, and with the structures that the larger cell chose, the first cell alone gave (+1/0) at 0.38 eV; (0/−1) at 0.62 eV. A still larger cell might move (+1/0), (0/−1) and the formation energy by up to as much again, either way.", "At a charge of −1, it has 5 Si at 2.84 to 3.06 Å and 1 Ge at 3.32 Å, where Ge had 4 Si at 2.39 Å, and lies 1.0 Å off the site, and one Si atom has moved 1.5 Å away from the defect's site. At a charge of 0, with one unpaired electron and 43% of the atoms' spin on two Si, it has 8 Si at 2.93 to 3.45 Å, where Ge had 4 Si at 2.39 Å, and lies 1.0 Å off the site, and 2 Si atoms have moved 1.0 Å away from the defect's site. At a charge of +1, it has 6 Si at 2.85 to 3.37 Å and 2 Ge at 3.32 Å, where Ge had 4 Si at 2.39 Å, and lies 1.0 Å off the site, and 2 Si atoms have moved 0.8 to 1.0 Å away from the defect's site.", "These energies put the crystal 8 meV per atom above its competing phases of other formulas, which is within the functional's error, so it is taken as level with them, which narrows the chemical potentials' range or fixes them.", "At a charge of −1 the defect can capture a hole from the valence-band top, which frees 0.49 eV. The atoms then move, by 11.9 amu^½ Å in mass-weighted distance, and give 0.20 eV to phonons. By the forces that set off that motion, the phonons' mean energy is 26 meV. Any error in HSE06's gap passes into these energies. In our tests of an earlier version of this method in GaN, emission peaks were 0.15 to 0.9 eV too low, or 4 to 26% of its gap. In r²SCAN a larger supercell with four k-points makes the relaxation energy 80% lower. If the defect's level is nearly degenerate, those four can hide a real Jahn–Teller distortion, and that cell's value may itself be too low. Neither cell's value is known to be right. This capture's own is the first cell's, so it and the distance, Huang–Rhys factor, barrier and emission that go with it can't be trusted. The zero-phonon line doesn't depend on it.", "Where La has a partly filled d or f shell, its levels are less sure, since r²SCAN misplaces such a shell.", "These numbers aren't settled, and are only for information. With the Fermi level at the valence-band top, the formation energy came out at 5.16 eV at a charge of +2.", "The supercell's shape and volume were held, and the strain around this La reaches its images, so the formation energies may be too high or too low.", "The charge 0 is stable by only 0.01 eV, which is within this method's error, so it may not be stable at all.", "The chemical potentials rest on energies at 0 K in r²SCAN, by our DFT code, of the elements, the host and any competing phases, each relaxed within its symmetry and searched for lower magnetic states in small cells. Those phases were picked from lists of known and predicted crystals by earlier calculations and learned potentials' estimates, so one may have been missed. Unmeasured cells that seem to be only the host with a little of the guest weren't counted.", "The potentials depend on a compound of which our lists have no measured structure. If it isn't really so stable, the defect would usually cost less."], "on HSE06": ["Our DFT code then relaxed the perfect cell and four of the defect's structures in HSE06, on the same lattice. The perfect cell's atoms hardly moved. The valence-band top and the gap of 0.91 eV are HSE06's by our DFT code for the crystal's own cell, whose atoms were relaxed likewise, but on a k-mesh and with its symmetry kept. That narrowed the gap by 0.01 eV.", "At each structure's end our DFT code searched for a lower electronic state, with the net spin free. The atoms were held in that search, so it can miss a state that is lower only once they have moved. For the states that count it found none more than 0.03 eV lower.", "With r²SCAN, VASP also relaxed the states that are stable or nearly so in a larger supercell, of 96 atoms whose images lie 13.5 Å apart, and corrected them likewise. That changed their energies by +0.54 eV at +2, +0.26 eV at +1, +0.37 eV at 0 and +0.23 eV at −1. In that cell they and the perfect crystal were last relaxed with four k-points in place of one, which by itself changed their energies by up to 0.24 eV, except that a state with a trapped or a widely spread carrier kept one, and takes that change from a state without it. HSE06 wasn't run in that cell, and its energies at those charges are given the same changes. A still larger cell might move a level by up to as much again, either way. Any other charge takes the change of the nearest one that was repeated, or of that one's earlier structure where the larger cell chose another.", "As the Fermi level rises through the gap, the defect's charge goes from +1 to −1. (+1/−1) lies 0.43 eV above the valence-band top and 0.49 eV below the conduction-band bottom. It takes more than one electron at once, but there the charge 0 lies 0.00 eV higher, so near that a negative U isn't shown.", "Counting from the valence-band top, the study from r²SCAN's energies, in HSE06's gap of 0.92 eV on r²SCAN's structure, has (+1/0) at 0.48 eV; (0/−1) at 0.49 eV.", "At a charge of −1, it has 5 Si at 2.82 to 3.05 Å and 1 Ge at 3.33 Å, where Ge had 4 Si at 2.39 Å, and lies 1.0 Å off the site, and one Si atom has moved 1.5 Å away from the defect's site. At a charge of +1, it has 6 Si at 2.85 to 3.34 Å and 2 Ge at 3.29 to 3.32 Å, where Ge had 4 Si at 2.39 Å, and lies 1.1 Å off the site, and 2 Si atoms have moved 0.9 Å away from the defect's site.", "The defect's own relaxation in HSE06 gained 0.01 eV at +2, 0.01 eV at +1, 0.01 eV at 0 and 0.02 eV at −1.", "The following capture's numbers are only for information, and aren't settled, since one of its two states isn't counted as stable. At a charge of 0 the defect can capture an electron from the conduction-band bottom, which frees 0.49 eV. The atoms then move, by 10.6 amu^½ Å in mass-weighted distance, and give 0.25 eV to phonons, so the emission peaks at 0.24 eV. By the forces that set off that motion, the phonons' mean energy is 18 meV, and so the Huang–Rhys factor is 14. That makes the band 0.16 eV wide at half its height in the cold, and 0.27 eV at 300 K. The two states' parabolas cross 0.06 eV up, which is the classical barrier to capture without light. Any error in HSE06's gap passes into these energies. This capture is at the level (0/−1), 0.42 eV above the valence-band top and 0.49 eV below the conduction-band bottom. That isn't among the levels above, since the state at a charge of 0 misses being stable by 0.00 eV where it comes nearest. In that state, with one unpaired electron and 34% of the atoms' spin on two Si, it has 9 Si at 2.95 to 3.59 Å, where Ge had 4 Si at 2.39 Å, and lies 1.0 Å off the site, and 2 Si atoms have moved 1.0 Å away from the defect's site.", "Where La has a partly filled d or f shell, its levels are less sure, since its starting structures and spins come from semilocal functionals, and a hybrid too can misplace such a shell."], "on DD-RSH-CAM": ["Our DFT code then relaxed the perfect cell and four of the defect's structures in DD-RSH-CAM, on the same lattice. The perfect cell's atoms hardly moved. The valence-band top and the gap of 0.86 eV are DD-RSH-CAM's by our DFT code for the crystal's own cell, whose atoms were relaxed likewise, but on a k-mesh and with its symmetry kept. That narrowed the gap by 0.03 eV. DD-RSH-CAM's share of exact exchange falls from 100% at short range to 8% at long range, which is the inverse of the crystal's electronic permittivity, and is half way between at 0.4 Å.", "At each structure's end our DFT code searched for a lower electronic state, with the net spin free. The atoms were held in that search, so it can miss a state that is lower only once they have moved. For the states that count it found none more than 0.03 eV lower.", "With r²SCAN, VASP also relaxed the states that are stable or nearly so in a larger supercell, of 96 atoms whose images lie 13.5 Å apart, and corrected them likewise. That changed their energies by +0.54 eV at +2, +0.26 eV at +1, +0.37 eV at 0 and +0.23 eV at −1. In that cell they and the perfect crystal were last relaxed with four k-points in place of one, which by itself changed their energies by up to 0.24 eV, except that a state with a trapped or a widely spread carrier kept one, and takes that change from a state without it. DD-RSH-CAM wasn't run in that cell, and its energies at those charges are given the same changes. A still larger cell might move a level by up to as much again, either way. Any other charge takes the change of the nearest one that was repeated, or of that one's earlier structure where the larger cell chose another.", "As the Fermi level rises through the gap, the defect's charge goes from +1 to 0, then −1. (+1/0) lies 0.40 eV above the valence-band top and 0.47 eV below the conduction-band bottom. (0/−1) lies 0.42 eV above the valence-band top and 0.44 eV below the conduction-band bottom.", "Counting from the valence-band top, the study from r²SCAN's energies, in HSE06's gap of 0.9 eV, has (+1/0) at 0.48 eV; (0/−1) at 0.49 eV. That puts (+1/0) 0.44 eV and (0/−1) 0.44 eV below HSE06's conduction-band bottom.", "At a charge of −1, it has 5 Si at 2.82 to 3.05 Å and 1 Ge at 3.32 Å, where Ge had 4 Si at 2.39 Å, and lies 1.1 Å off the site, and one Si atom has moved 1.5 Å away from the defect's site. At a charge of 0, with one unpaired electron and 32% of the atoms' spin on two Si, it has 9 Si at 2.95 to 3.57 Å, where Ge had 4 Si at 2.39 Å, and lies 1.0 Å off the site, and 2 Si atoms have moved 1.0 Å away from the defect's site. At a charge of +1, it has 6 Si at 2.85 to 3.33 Å and 2 Ge at 3.28 to 3.31 Å, where Ge had 4 Si at 2.39 Å, and lies 1.1 Å off the site, and 2 Si atoms have moved 0.9 Å away from the defect's site.", "The defect's own relaxation in DD-RSH-CAM gained 0.02 eV at +2, 0.02 eV at +1, 0.02 eV at 0 and 0.02 eV at −1.", "At a charge of 0 the defect can capture an electron from the conduction-band bottom, which frees 0.44 eV. Its luminescence isn't settled, since in one parabola the forces would account for under half of the relaxation within the cell (as where a bond forms or breaks, or more rarely where one k-point sets the two states' unlike orientations apart in energy). The atoms then move, by 10.7 amu^½ Å in mass-weighted distance. Any error in DD-RSH-CAM's gap passes into these energies.", "Where La has a partly filled d or f shell, its levels are less sure, since its starting structures and spins come from semilocal functionals, and a hybrid too can misplace such a shell.", "The charge 0 is stable by only 0.01 eV, which is within this method's error, so it may not be stable at all."]}, "run_times": ["HSE06 single point, with a search for lower states, in our DFT code, 2 runs (48 atoms): 39 to 65 s each on 8 vCPUs (AMD EPYC, Intel Xeon).", "HSE06 relaxation, with a search for lower states, in our DFT code, 6 runs (48 atoms): 29 to 383 s each on 8 vCPUs (AMD EPYC, Intel Xeon).", "HSE06 band edges of the host in our DFT code (4 atoms): 4 s on 16 vCPUs (AMD EPYC).", "HSE06 relaxation of the host's own cell in our DFT code (4 atoms): 11 s on 8 vCPUs (Intel Xeon).", "HSE06 band edges of the host in our DFT code (4 atoms): 14 s on 8 vCPUs (Intel Xeon).", "DD-RSH-CAM single point, with a search for lower states, in our DFT code, 2 runs (48 atoms): 68 to 71 s each on 8 vCPUs (AMD EPYC).", "DD-RSH-CAM relaxation, with a search for lower states, in our DFT code, 6 runs (48 atoms): 33 to 353 s each on 8 vCPUs (AMD EPYC, Intel Xeon).", "DD-RSH-CAM band edges of the host in our DFT code (4 atoms): 4 s on 16 vCPUs (AMD EPYC).", "DD-RSH-CAM relaxation of the host's own cell in our DFT code (4 atoms): 11 s on 8 vCPUs (AMD EPYC).", "DD-RSH-CAM band edges of the host in our DFT code (4 atoms): 12 s on 8 vCPUs (Intel Xeon).", "HSE06 single point of a reference in our DFT code, 2 runs (2 to 4 atoms): 16 to 62 s each on 8 vCPUs (AMD EPYC).", "r²SCAN single point, with a search for lower states, in our DFT code, 4 runs (48 atoms): 24 to 34 s each on 8 vCPUs (AMD EPYC).", "r²SCAN single point of a reference in our DFT code, 2 runs (2 to 4 atoms): 4 to 9 s each on 8 vCPUs (AMD EPYC, Intel Xeon).", "G₀W₀ of the host in our DFT code (4 atoms): 14 s on 16 vCPUs (Intel Xeon).", "G₀W₀ of a doped supercell in our DFT code, 2 runs (48 atoms): 62 to 72 s each on 16 vCPUs (Intel Xeon)."]}